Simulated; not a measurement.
{"formula": "KTl2NbO4", "space_group": "Pmn2_1", "property": "effective masses", "method": {"name": "r²SCAN+rVV10 without spin–orbit coupling or phonons, as the bare bands' conductivity masses, averaged over each edge's carriers at 300 K", "program": "The DFT code and BoltzTraP2 26.3.1", "known_error": "In our tests against HSE06 with spin–orbit coupling, r²SCAN's mean masses were 8% off for the electrons of 12 semiconductors and 13% off for the holes of nine, which were mostly too light."}, "notes": ["The layers lie in the ac plane.", "A carrier's mass is the harmonic mean over directions.", "The distance to the next band is the least at one k-point, among the states within 0.1 eV of the edge.", "Spin–orbit coupling on its heavy atoms can change the masses markedly.", "Values are capped at 50 mₑ. A heavier mass is only rough, and the interpolation's noise can make it far too light.", "Coordinates of k are in the reciprocal axes of the conventional cell.", "The remaining notes are on the crystal's structure and ground state.", "The gap in r²SCAN+rVV10 is typically 20 to 30% too narrow, by our tests.", "With spin–orbit coupling a gap in r²SCAN+rVV10 is usually too narrow, so it needn't be nearer the real one than the gap without."], "structure": {"cell": {"a": 7.912, "b": 7.622, "c": 5.712}, "sites": [["K", "2a", 0, 0.1684, 0], ["Tl", "4b", 0.2601, 0.3392, 0.5018], ["Nb", "2a", 0, 0.8966, 0.4921], ["O", "2a", 0, 0.1418, 0.5216], ["O", "2a", 0, 0.8399, 0.174], ["O", "4b", 0.189, 0.8086, 0.6366]], "relaxed_in": "r²SCAN+rVV10", "starting_structure": "a calculated one from the Alexandria database"}, "values": {"electron_mass_mₑ": 0.78, "electron_masses_by_direction_mₑ": {"along a": 0.57, "along c": 0.76, "along b": 1.2}, "electron_mass_within_layers_mₑ": 0.65, "electron_density_of_states_mass_mₑ": 1.4, "effective_density_of_conduction_states_at_300_K_per_cm3": 4.1e+19, "conduction_bottom_at": "near k = (0, 0.5, 0.27)", "distance_to_the_next_conduction_band_eV": 0.3, "hole_mass_mₑ": 2.4, "hole_masses_by_direction_mₑ": {"along a": 1.2, "along c": 2.5, "along b": "over 50"}, "hole_mass_within_layers_mₑ": 1.6, "hole_density_of_states_mass_mₑ": 4.1, "effective_density_of_valence_states_at_300_K_per_cm3": 2.1e+20, "valence_top_at": "Γ", "distance_to_the_next_valence_band_eV": 0.53}, "ground_state": {"method": "r²SCAN+rVV10", "program": "dft", "energy_above_hull_meV_per_atom": 93, "magnetic_order": "none"}, "notes_on_the_results": {"notes": ["Holes, whose edge lies at Γ: 1.20 mₑ along a, 2.49 along c and 62 along b, with a harmonic mean of 2.40. Within the layers the mass runs from 1.20 mₑ along a to 2.49 along c, with a harmonic mean of 1.62. Their density-of-states mass, with all bands and valleys, is 4.12 mₑ. At the edge's own wavevector, the next band lies 0.79 eV lower. Among the states within 0.1 eV of the edge, that vertical distance falls to about 0.53 eV."]}, "run_times": {"this_property": ["r²SCAN+rVV10 single point with band energies, 5 runs (16 atoms, 36 k-points): from 6 s (bands at 39 k-points) to 48 s (bands at 320 k-points) on 16 vCPUs, summing to 1.9 min.", "r²SCAN+rVV10 single point with band energies, 2 runs (16 atoms, 36 k-points): 12 s (bands at 2 k-points) and 30 s (bands at 4 k-points) on 4 vCPUs (Intel Xeon).", "BoltzTraP2, band interpolation and Boltzmann transport (16 atoms, 4 bands, 456 irreducible k-points): 8 s on 4 vCPUs (AMD EPYC).", "Together these used 34 vCPU-minutes."]}}